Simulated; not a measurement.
{"formula": "SrGeO3", "space_group": "Pm-3m", "property": "Seebeck coefficient against doping and temperature", "of": {"carriers": "holes"}, "method": {"name": "Boltzmann equation at a constant relaxation time, on r²SCAN's bands with spin–orbit coupling", "program": "The DFT code and BoltzTraP2 26.3.1", "known_error": "In our tests on 18 doped crystals with gaps under 1 eV in r²SCAN, it missed 76 measured coefficients by 24 μV/K in the median, and nine in ten by under 100."}, "notes": ["BoltzTraP2 interpolated the bands from 97 k-points that symmetry leaves distinct, and misses further points near the edges by about 1 meV.", "Each mass is that of one parabolic band with as many holes and the same conductivity or Seebeck coefficient. Those are of the holes alone, and count the undoped crystal's own among them.", "While one sign of carrier conducts, the coefficient depends on how the relaxation time changes with energy, and not on its length. The second set of values has scattering in proportion to the density of states, which in doped crystals missed measurements by more, nearly always falling short, and sometimes had the wrong sign.", "Doping only moves the Fermi level in the static crystal's bands, which is crude at 10²¹ per cm³. Phonon drag and polarons are left out, and whether the crystal can be so doped or so heated isn't calculated.", "The remaining notes are on the crystal's structure and ground state.", "The measured crystal that matches it was made under high pressure, and may be only metastable at normal pressure.", "A real form can lie above another if it is made at high pressure or temperature. DFT can also misrank two forms, as r²SCAN puts rutile above anatase, and hcp Co above bcc."], "caution": "Some of these results are doubtful; see the notes after them.", "values": {"net_doping_per_cm3": [1e+18, 1e+19, 1e+20, 1e+21], "seebeck_coefficient_microvolt_per_K": {"300 K": [702, 504, 310, 137], "600 K": [791, 593, 396, 204], "900 K": [276, 626, 438, 243]}, "seebeck_coefficient_with_scattering_by_density_of_states_microvolt_per_K": {"300 K": [626, 429, 240, 97], "600 K": [640, 544, 349, 171], "900 K": [-577, -53, 392, 214]}, "conductivity_over_relaxation_time_1e18_per_ohm_m_s": {"300 K": [0.016, 0.16, 1.6, 16], "600 K": [0.016, 0.16, 1.6, 15], "900 K": [0.026, 0.15, 1.5, 15]}, "undoped_seebeck_coefficient_microvolt_per_K": {"600 K": -598, "900 K": -385}, "undoped_seebeck_coefficient_with_scattering_by_density_of_states_microvolt_per_K": {"600 K": -742, "900 K": -477}, "undoped_conductivity_over_relaxation_time_1e18_per_ohm_m_s": {"600 K": 0.0011, "900 K": 0.041}, "undoped_carriers_of_each_sign_per_cm3": {"600 K": 6700000000000000.0, "900 K": 2.7e+17}, "fermi_level_below_the_valence_band_top_eV": {"300 K": [-0.14, -0.08, -0.02, 0.07], "600 K": [-0.34, -0.22, -0.1, 0.04], "900 K": [-0.56, -0.38, -0.2, -0.01]}, "conductivity_mass_in_electron_masses": {"300 K": [1.7, 1.7, 1.7, 1.8], "600 K": [1.8, 1.8, 1.8, 1.8], "900 K": [1.9, 1.9, 1.9, 1.9]}, "seebeck_mass_in_electron_masses": {"300 K": [5.0, 5.0, 5.1, 5.4], "600 K": [5.0, 5.0, 5.0, 5.0], "900 K": [4.7, 4.7, 4.7, 4.6]}, "highest_power_factor_over_relaxation_time_1e10_W_per_m_K2_s": {"300 K": 30, "600 K": 64, "900 K": 87}, "doping_at_that_power_factor_per_cm3": {"300 K": 1e+21, "600 K": 1e+21, "900 K": 1e+21}, "seebeck_coefficient_at_that_power_factor_microvolt_per_K": {"300 K": 137, "600 K": 204, "900 K": 243}, "gap_of_these_bands_eV": 0.95}, "structure": {"cell": {"a": 3.803}, "sites": [["Sr", "1a", 0, 0, 0], ["Ge", "1b", 0.5, 0.5, 0.5], ["O", "3c", 0, 0.5, 0.5]], "relaxed_in": "r²SCAN", "starting_structure": "a measured one from the Crystallography Open Database"}, "ground_state": {"method": "r²SCAN", "program": "dft", "energy_above_hull_meV_per_atom": 84, "magnetic_order": "none"}, "notes_on_the_results": {"notes": ["The undoped crystal's own electrons and holes change the coefficient by 10 μV/K or more up to 10¹⁹ per cm³ at 900 K, and the second set's often at heavier doping and lower temperature too. Those values hang on the gap, and on giving electrons and holes the same relaxation time. r²SCAN usually makes a gap too narrow. HSE06 gives these bands a gap of 2.01 eV.", "The bands have a gap of 0.95 eV, against a gap of 0.95 eV without spin–orbit coupling.", "Within 0.3 eV of their top, the valence bands have maxima at R (one valley, shared by 2 bands) and at R (one valley, 0.02 eV lower). Valleys with a barrier of under 15 meV between them count as one.", "The undoped values hang on the gap, and the coefficient above all on the assumption that electrons and holes have the same relaxation time. At 600 K they hold only for a perfect crystal, since a real one's defects can outnumber so few carriers. At 600 K the coefficient can be tens of μV/K off, since the sums count no state over 18 kT from the Fermi level. At 300 K the gap is too wide for the sums to give them.", "The highest power factor is sought among the dopings of 10¹⁷ to 10²¹ per cm³ that give the coefficient the carriers' own sign, and leave the Fermi level within 0.5 eV of the gap. At 300, 600 and 900 K it is still rising at one of those limits.", "The remaining notes are on the crystal's structure and ground state.", "The crystal lies 84 meV per atom above another structure of this formula, a measured one (COD 1530475) in space group P-1.", "At its size, the gap in r²SCAN is typically 20 to 40% too narrow, by our tests, and can be under half the real one."]}, "run_times": {"this_property": ["r²SCAN+SOC single point with band energies, 4 runs (5 atoms, 500 k-points): from 8 s (bands at 2 k-points) to 13 s (bands at 83 k-points) on 4 vCPUs (AMD EPYC), summing to 42 s.", "BoltzTraP2, band interpolation and Boltzmann transport (5 atoms, 4 bands, 97 irreducible k-points): 15 s on 4 vCPUs (AMD EPYC).", "BoltzTraP2, band interpolation and search for valleys (5 atoms, 4 bands, 97 irreducible k-points): 15 s on 4 vCPUs (AMD EPYC).", "Together these used 4.8 vCPU-minutes."]}}